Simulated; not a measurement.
{"formula": "Y7Sn3C2", "space_group": "I4/mmm", "property": "plasma frequency and Fermi velocity", "method": {"name": "r²SCAN", "program": "The DFT code and BoltzTraP2 26.3.1", "known_error": "In our tests on 28 metals, its plasma frequencies missed the measured ones by 13% in the median and were mostly too high, most of all in the magnets Fe and FeSn, at 1.7 and 2.6 times the measured."}, "notes": ["BoltzTraP2 interpolated the bands from 456 irreducible k-points. The sums over the Fermi surface are at 300 K, without spin–orbit coupling. The plasma frequency is Drude's, unscreened. All electrons are taken to have one mean free path λ, which isn't calculated. Correlations that make electrons heavier are left out."], "values": {"plasma_frequency_eV": 1.76, "rms_fermi_velocity_1e5_m_per_s": 2.87, "resistivity_times_mean_free_path_1e-16_ohm_m2": 47.1, "lowest_plasma_frequency_eV": 1.45, "highest_plasma_frequency_eV": 1.9, "resistivity_times_mean_free_path_along_best_axis_1e-16_ohm_m2": 41.5, "resistivity_times_mean_free_path_along_worst_axis_1e-16_ohm_m2": 64.5}, "structure": {"cell": {"a": 4.845, "c": 25.549}, "sites": [["Y", "2a", 0, 0, 0], ["Y", "4e", 0, 0, 0.195], ["Y", "8g", 0, 0.5, 0.0958], ["Sn", "2b", 0, 0, 0.5], ["Sn", "4e", 0, 0, 0.3188], ["C", "4e", 0, 0, 0.097]], "relaxed_in": "r²SCAN", "starting_structure": "a calculated one from the Alexandria database"}, "ground_state": {"method": "r²SCAN", "program": "dft", "energy_above_hull_meV_per_atom": 0, "magnetic_order": "none"}, "notes_on_the_results": {"notes": ["The plasma frequency is 1.90 eV in the ab plane and 1.45 along c, with a root mean square of 1.76. On their own k-mesh, these sums have 0.36 states per eV and atom at the Fermi level.", "The resistivity times λ is 41.5 × 10⁻¹⁶ Ω m² in the ab plane and 64.5 along c, with a harmonic mean of 47.1."]}, "run_times": {"this_property": ["r²SCAN single point with band energies (12 atoms, 144 k-points, bands at 35 k-points): 18 s on 4 vCPUs (AMD EPYC).", "r²SCAN single point with band energies, 6 runs (12 atoms, 144 k-points): from 9 s (bands at 72 k-points) to 34 s (bands at 456 k-points) on 16 vCPUs (AMD EPYC), summing to 2.3 min.", "BoltzTraP2, band interpolation and Boltzmann transport, 4 runs (12 atoms, 8 bands): from 2 s (35 irreducible k-points) to 5 s (198 irreducible k-points) on 4 vCPUs (Intel Xeon), summing to 12 s.", "Together these used 39 vCPU-minutes."]}}